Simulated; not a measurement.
{"material": "amorphous Zn₅₄Ge₃₀W₁₆ oxide", "nominal_atomic_percent": {"Ge": 11.45, "O": 61.83, "W": 6.11, "Zn": 20.61}, "how_its_cells_were_made": "The learned potential PET-MAD-S 1.6 cooled 6 melts of about 99 atoms (starting temperature 3000 to 3600 K) at 66 to 79 K/ps, with its pressure corrected to DFT's, to 45% of their starting temperature, and then to 300 K in a few ps. VASP, in r²SCAN+rVV10 without spin, then relaxed each glass's atoms and volume at 0 K. Springs kept the hot anions from pairing. So fast a quench leaves more disorder than a real glass has, and the composition may really crystallise or unmix.", "cell": "Number 6 of 6. One cell's values scatter about the glass's.", "atoms_in_the_cell": {"Ge": 11, "O": 60, "W": 6, "Zn": 20}, "structure": {"method": "A learned potential's quench, last relaxed in r²SCAN+rVV10 by our DFT code.", "cubic_cell_side_angstrom": 10.78, "positions_angstrom": {"Ge": [[10.55, 3.6, 3.61], [2.25, 5.17, 7.63], [9.4, 4.86, 0.27], [0.79, 9.52, 9.21], [3.98, 3.02, 6.45], [5.97, 4.79, 3.3], [2.26, 8.3, 3.91], [7.0, 3.47, 6.7], [5.84, 0.6, 0.34], [1.76, 3.73, 0.94], [3.42, 1.52, 2.14]], "O": [[9.39, 10.52, 5.32], [9.97, 7.96, 6.51], [1.31, 0.11, 5.79], [5.05, 0.79, 1.94], [4.72, 6.89, 6.81], [5.77, 9.66, 0.18], [8.37, 8.68, 3.17], [1.19, 3.28, 2.63], [4.08, 7.35, 0.76], [6.84, 5.18, 6.94], [10.26, 10.17, 7.89], [2.72, 3.46, 5.36], [10.61, 7.83, 9.1], [0.47, 8.28, 1.98], [5.57, 8.91, 3.16], [3.31, 8.59, 5.34], [5.27, 5.25, 1.79], [7.83, 4.19, 0.59], [3.86, 4.33, 7.65], [10.59, 5.34, 3.87], [7.0, 0.39, 4.3], [1.8, 5.49, 0.79], [0.98, 4.1, 7.92], [7.89, 7.65, 8.2], [10.68, 10.24, 10.72], [1.66, 0.32, 8.88], [7.26, 1.59, 0.31], [2.74, 6.63, 8.58], [2.33, 6.64, 3.41], [5.59, 2.84, 5.73], [6.84, 8.37, 5.56], [9.75, 5.56, 6.83], [9.22, 5.49, 9.4], [5.47, 4.81, 10.01], [3.93, 1.42, 7.16], [6.34, 3.1, 3.11], [9.18, 2.63, 3.08], [5.61, 7.24, 9.4], [8.39, 2.94, 5.87], [3.46, 1.29, 3.87], [7.04, 7.1, 0.91], [4.9, 5.28, 4.59], [2.72, 9.36, 2.59], [10.62, 3.63, 0.34], [1.96, 8.87, 10.44], [2.05, 6.2, 6.18], [7.06, 10.58, 8.42], [6.67, 2.66, 8.21], [3.42, 3.15, 1.56], [0.28, 0.14, 2.65], [0.08, 2.68, 5.09], [4.14, 9.35, 7.86], [2.43, 0.51, 1.06], [9.71, 6.14, 1.38], [0.7, 8.48, 4.73], [1.58, 8.85, 7.47], [7.31, 5.84, 3.76], [9.69, 2.26, 8.3], [2.04, 2.89, 10.19], [4.8, 1.34, 9.91]], "W": [[7.0, 9.33, 4.08], [5.56, 6.36, 0.31], [3.32, 7.98, 7.09], [0.96, 9.9, 1.43], [10.71, 9.67, 6.14], [9.42, 6.84, 8.15]], "Zn": [[5.59, 0.96, 8.13], [8.65, 0.75, 8.41], [5.48, 1.63, 4.02], [5.45, 5.64, 8.22], [0.71, 6.31, 2.24], [6.69, 3.29, 10.04], [8.83, 1.5, 4.64], [4.42, 9.11, 1.55], [2.61, 0.06, 7.26], [7.78, 2.69, 1.83], [8.29, 6.85, 2.43], [0.11, 6.47, 5.42], [0.36, 2.67, 9.35], [10.12, 3.51, 6.83], [2.37, 7.02, 10.54], [1.76, 1.77, 4.73], [2.99, 5.26, 4.56], [6.33, 6.46, 5.51], [2.91, 1.19, 10.01], [6.45, 8.92, 9.11]]}}, "density": {"method": "The volume that VASP's r²SCAN+rVV10 gave after the learned potential's quench.", "known_error": "It was 4% from the measured density (root mean square) in 45 oxide glasses and dense films.", "g_per_cm3": 5.53}, "thermal_conductivity": {"method": "Calculated by the harmonic theory of Allen and Feldman, in r²SCAN+rVV10 without spin, by our plane-wave PAW DFT code. That relaxed the cell's atoms again at its volume, to 0.003 eV/Å, and found its force constants by perturbation theory, at 500 eV and Γ. They were interpolated to 4×4×4 wavevectors, with the long-ranged forces of the Born charges. A mode's diffusivity sums its couplings to the others by the heat flux, and we gave that sum's delta function a Gaussian's standard deviation of 1 meV, which is four spacings of the lower half of the modes. The modes have Bose–Einstein statistics, and the structure is frozen at every temperature. Anharmonicity, the long free paths of sound waves, any electrons' heat and a film's interfaces are left out.", "known_error": "It usually reads low, and it failed its check on films. For about 55 bulk oxide glasses at room temperature, it gave a median 0.8 of the measured value, and 0.65 to 1.1 for eight in ten. About a quarter of those were measured as diffusivities, which we multiplied by our own heat capacities. For 19 oxide and nitride films the median was 0.8 too, but that range was 0.5 to 1.6, and it predicted the changes between one laboratory's films no better than assuming none. In–Zn and In–Ga–Zn oxides read 0.45 to 0.75, and no oxide of Hf or Zr could be checked. Other temperatures are nearly unchecked, and the cold values can be much lower still, as Si₃N₄'s was at 100 K.", "at_300_k_w_per_m_k": 0.638, "along_x_y_and_z_at_300_k_w_per_m_k": [0.543, 0.7, 0.671], "by_temperature_w_per_m_k": {"100 K": 0.382, "150 K": 0.489, "200 K": 0.557, "250 K": 0.604, "300 K": 0.638, "400 K": 0.681, "500 K": 0.706, "600 K": 0.721}}, "dielectric_response": {"method": "Perturbation theory in r²SCAN+rVV10 by our DFT code, on a shifted 2×2×2 mesh, with the ions' part from the harmonic modes at Γ. One soft mode can dominate that part in a cell.", "known_error": "These weren't themselves checked against measurements. In 356 oxide cells both constants were a median 2% above those of a method in VASP, whose static constant erred by about 25% against measured oxides. That one was 1.6 to 1.8 times too high for five of nine films with much La or Zr, and only 0.4 to 0.6 of the four highest measured constants, those of Nb₂O₅, SrTa₂O₆, LaLuO₃ and a bismuth borate.", "electronic_dielectric_constant": 3.64, "static_dielectric_constant": 11.4, "mean_born_charges_e": {"Ge": 3.44, "O": -1.9, "W": 5.21, "Zn": 2.25}}, "run_times": ["r²SCAN+rVV10 relaxation, perturbation theory with a field and Allen–Feldman sums in our DFT code (97 atoms): 570 s on 16 vCPUs (AMD EPYC)."]}